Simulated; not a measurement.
{"material": "amorphous Si₉₃O₇ at 2.376 g/cm³", "nominal_atomic_percent": {"O": 7.0, "Si": 93.0}, "how_its_cells_were_made": "Learned potentials (NEPs) cooled 6 melts of about 100 atoms (starting temperature 1900 to 2200 K) at 3.3 to 14 K/ps, at the stated density. Of several coolings of each, the amorphous one of lowest energy was annealed by the learned potential PET-MAD. The amorphous ones were 6 from NEP89. VASP, in r²SCAN+rVV10 without spin, then relaxed each glass's atoms at 0 K. Springs hindered gas molecules from forming while it was hot. The density is an input. So fast a quench leaves far more dangling bonds than a real film has, and the composition may really crystallise or unmix.", "cell": "Number 5 of 6. One cell's values scatter about the glass's.", "atoms_in_the_cell": {"O": 7, "Si": 93}, "structure": {"method": "A learned potential's quench, last relaxed in r²SCAN+rVV10 by our DFT code.", "cubic_cell_side_angstrom": 12.394, "positions_angstrom": {"O": [[3.3, 1.28, 9.56], [2.68, 3.09, 11.15], [1.45, 5.11, 12.06], [2.92, 0.59, 12.09], [3.33, 3.96, 1.09], [0.95, 2.73, 0.68], [2.29, 1.56, 2.49]], "Si": [[2.55, 9.55, 4.56], [5.92, 7.95, 9.73], [2.28, 8.11, 9.53], [11.16, 0.31, 11.98], [11.56, 2.02, 8.52], [10.48, 7.98, 10.04], [9.84, 8.15, 4.31], [4.03, 9.78, 0.03], [10.84, 4.61, 0.82], [4.13, 8.48, 2.11], [5.33, 0.49, 2.53], [2.34, 3.73, 5.6], [1.86, 6.46, 2.75], [7.69, 10.06, 2.0], [6.23, 11.84, 4.42], [6.34, 8.26, 5.1], [7.02, 11.41, 8.01], [4.15, 3.78, 4.05], [2.73, 9.99, 6.85], [12.36, 5.8, 11.88], [9.41, 9.94, 5.85], [9.47, 2.58, 3.7], [2.76, 4.73, 7.69], [9.18, 11.5, 9.04], [8.0, 6.28, 7.26], [1.65, 8.69, 2.07], [2.4, 1.33, 5.62], [8.84, 5.72, 0.21], [9.41, 11.57, 2.59], [4.07, 8.44, 8.09], [0.76, 8.01, 12.35], [9.72, 7.86, 12.35], [8.55, 11.78, 4.73], [9.21, 1.44, 5.71], [0.47, 7.24, 6.53], [3.53, 1.54, 3.55], [1.29, 6.31, 8.56], [8.12, 2.44, 7.51], [0.8, 1.61, 1.88], [5.4, 10.64, 1.95], [7.53, 6.04, 2.16], [8.22, 4.58, 3.95], [8.71, 1.37, 1.89], [2.27, 11.43, 12.21], [10.83, 10.89, 7.46], [3.81, 6.58, 6.68], [9.39, 1.41, 9.11], [7.45, 9.36, 6.98], [5.98, 6.16, 6.08], [0.24, 0.85, 10.24], [11.8, 2.28, 3.62], [2.27, 7.24, 4.96], [8.15, 8.01, 8.79], [5.39, 6.53, 1.34], [11.71, 5.96, 9.69], [0.45, 10.64, 4.62], [7.86, 4.53, 10.68], [2.1, 3.73, 0.11], [0.31, 11.8, 1.12], [8.16, 9.59, 12.21], [11.41, 5.36, 6.23], [5.91, 2.62, 6.97], [0.33, 9.63, 6.82], [7.8, 8.12, 3.27], [0.19, 4.26, 4.57], [2.37, 1.55, 10.86], [0.27, 9.16, 10.28], [5.72, 0.31, 6.51], [3.54, 12.08, 9.18], [11.0, 4.3, 8.28], [5.81, 11.76, 9.99], [4.8, 3.97, 8.54], [5.0, 6.41, 11.38], [1.39, 11.19, 10.01], [0.32, 0.56, 4.97], [5.53, 4.25, 10.66], [6.03, 9.77, 11.13], [3.03, 7.67, 11.67], [11.04, 8.02, 2.21], [9.4, 6.11, 5.36], [4.83, 9.79, 4.15], [10.19, 2.32, 0.34], [6.19, 4.07, 5.1], [8.7, 4.48, 8.46], [7.15, 0.64, 11.55], [11.6, 10.35, 2.62], [6.55, 1.86, 1.08], [3.51, 12.15, 6.91], [8.61, 2.38, 11.02], [3.71, 5.12, 2.2], [12.02, 5.7, 2.66], [11.22, 0.68, 6.67], [9.07, 11.56, 11.38]]}}, "density": {"method": "It's an input.", "g_per_cm3": 2.38}, "pressure": {"method": "The static pressure at that density, in r²SCAN+rVV10 by our DFT code.", "known_error": "It was within 1.5 GPa of VASP's in 19 films. It depends on the quench, and isn't a prediction of a deposited film's stress.", "gpa": 1.3}, "thermal_conductivity": {"method": "Calculated by the harmonic theory of Allen and Feldman, in r²SCAN+rVV10 without spin, by our plane-wave PAW DFT code. That relaxed the cell's atoms again at its volume, to 0.003 eV/Å, and found its force constants by perturbation theory, at 500 eV and the k-point (¼, ¼, ¼). They were interpolated to 4×4×4 wavevectors, with the long-ranged forces of the Born charges. A mode's diffusivity sums its couplings to the others by the heat flux, and we gave that sum's delta function a Gaussian's standard deviation of 1.1 meV, which is four spacings of the lower half of the modes. The modes have Bose–Einstein statistics, and the structure is frozen at every temperature. Anharmonicity, the long free paths of sound waves, any electrons' heat and a film's interfaces are left out.", "known_error": "It failed its check, and can read far too low. For 17 films of silicon nitride, silicon and carbon at room temperature, it gave a median 0.7 of the measured value, and 0.4 to 1.0 for eight in ten. It told them apart no better than one constant does. Hydrogenated silicon came out at a third of the measured value, and a bulk diamond-like carbon at under a tenth. Three carbon films read 0.8 to 1.5 at room temperature, and 0.4 to 0.9 at 100 K.", "cautions": ["Some of these results are doubtful; see the notes after them."], "at_300_k_w_per_m_k": 0.694, "along_x_y_and_z_at_300_k_w_per_m_k": [0.701, 0.694, 0.686], "by_temperature_w_per_m_k": {"100 K": 0.424, "150 K": 0.552, "200 K": 0.624, "250 K": 0.667, "300 K": 0.694, "400 K": 0.723, "500 K": 0.738, "600 K": 0.746}, "notes_on_the_results": {"cautions": ["In this cell, halving or doubling the Gaussian changes the value at 100 K by 13%."]}}, "dielectric_response": {"method": "Perturbation theory in r²SCAN+rVV10 by our DFT code, on a shifted 2×2×2 mesh, with the ions' part from the harmonic modes at Γ. One soft mode can dominate that part in a cell.", "known_error": "These weren't checked against measurements, and defect levels in a quenched cell's gap can inflate them. In 16 cells the electronic constant was a median 7% above that of a method in VASP, and the static one 11%.", "electronic_dielectric_constant": 19.8, "static_dielectric_constant": 21.4, "mean_born_charges_e": {"O": -2.58, "Si": 0.19}}, "run_times": ["r²SCAN+rVV10 relaxation, perturbation theory with a field and Allen–Feldman sums in our DFT code (100 atoms): 1,565 s on 16 vCPUs (AMD EPYC)."]}